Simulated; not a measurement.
{"formula": "IrCdTlH6", "space_group": "P312", "property": "relaxed structure and formation energy", "method": {"name": "r²SCAN", "program": "our DFT code", "known_error": "On compounds other than oxides and halides in our tests, it missed measured formation enthalpies by 0.06 eV per atom and volumes by 1.6% on average. Its competing phases and elements may have used any of our builds. Put on one zero, their energies agreed within 0.13 meV per atom in nine of ten, but about one magnetic run in fifty ended in another state."}, "notes": ["A learned potential took the relaxation's first steps, and DFT finished it. No distortion of lower symmetry was looked for, except any that an order of spins or orbitals brings, so the crystal may be unstable against one.", "The values with spin–orbit coupling rest on a further run, with no atom moved. All the others leave it out. In our tests on six compounds, our DFT code and VASP differed by 0.01 eV per atom on average in the coupling's effect on the formation energy.", "The hull is built from a list of measured and predicted phases of these elements, in the same method. Most of those were relaxed by a learned potential and then loosely by DFT, which in a few left the potential's cell as it was.", "In our tests the cohesive energies of 22 transition metals missed by 0.4 eV per atom on average, and a compound carries its elements' errors in proportion.", "Without spin–orbit coupling, which lowers free atoms of Tl, Pb, Bi and Po, the cohesive energy is too high.", "The formation energy leaves out zero-point energy, which matters with so much hydrogen.", "Through its 6 H, Ir shares edges with 3 Cd, and corners with 6 Tl. Through its 6 H, Cd shares edges with 3 Ir, and corners with 6 Tl. Through its 6 H, Tl shares corners with 6 Ir and 6 Cd.", "The formation energy is relative to fcc Ir, hcp Cd, hcp Tl and H₂ molecules.", "Our list of phases has no other structure of this formula, so none was compared.", "The gap in r²SCAN is typically 20 to 30% too narrow, by our tests.", "With spin–orbit coupling a gap in r²SCAN is usually too narrow, so it needn't be nearer the real one than the gap without."], "values": {"formation_energy_eV_per_atom": -0.062, "energy_above_hull_meV_per_atom": 0, "cohesive_energy_eV_per_atom": 2.76, "band_gap_eV": 1.76, "gap_is_direct": false, "least_direct_gap_eV": 2.17, "density_g_per_cm3": 7.28, "volume_Å3_per_atom": 13.05, "magnetic_order": "none", "formation_energy_with_spin_orbit_eV_per_atom": -0.043, "band_gap_with_spin_orbit_eV": 1.46, "least_direct_gap_with_spin_orbit_eV": 1.7, "dimensions_of_bonding": 3, "is_polar": false, "nearest_neighbours_Å": {"Ir–H": 1.67, "Cd–H": 2.18, "Tl–H": 2.5}, "neighbours": {"Ir": "6 H at 1.67 Å and 3 Cd at 2.81 Å [IrH₆ octahedron, angles 85 to 101°]", "Cd": "6 H at 2.18 Å and 3 Ir at 2.81 Å [CdH₆ octahedron, angles 72 to 99°]", "Tl": "6 H at 2.50 Å", "H": "1 Ir at 1.67 Å, 1 Cd at 2.18 Å and 1 Tl at 2.50 Å"}, "lowest_mixture_of_other_formulas": [{"formula": "Ir2Cd3H12", "space_group": "P1", "share_of_atoms": 0.63, "formation_energy_eV_per_atom": -0.099, "structure_is_by_analogy": true}, {"formula": "H2", "share_of_atoms": 0.222}, {"formula": "Tl", "share_of_atoms": 0.111}, {"formula": "Ir", "share_of_atoms": 0.037}], "energy_above_that_mixture_meV_per_atom": 0}, "structure": {"cell": {"a": 4.872, "c": 5.714}, "sites": [["Ir", "1a", 0, 0, 0], ["Cd", "1c", "1/3", "2/3", 0], ["Tl", "1f", "2/3", "1/3", 0.5], ["H", "6l", 0.2785, 0.0277, 0.8167]], "relaxed_in": "r²SCAN", "before_relaxation": {"source": "a calculated one from the Alexandria database", "space_group": "P312", "cell": {"a": 4.901, "c": 5.652}, "sites": [["Ir", "1a", 0, 0, 0], ["Cd", "1c", "1/3", "2/3", 0], ["Tl", "1f", "2/3", "1/3", 0.5], ["H", "6l", 0.2791, 0.0316, 0.8113]]}}, "notes_on_the_results": {"notes": ["No moments survive from a start with parallel spins.", "The band gap is indirect, from a point near k = (0.15, −0.06, 0.49) to a point near k = (0.33, 0.33, 0.46). The least direct gap lies at a point near k = (0.33, 0.33, 0.46). Here k is in the reciprocal axes of the conventional cell."]}, "run_times": {"relaxation_and_ground_state": ["The learned potential PET-MAD, first guess at the structure, which DFT may not use (9 atoms): 13 s on 4 vCPUs (AMD EPYC).", "Our DFT code, r²SCAN single point, 2 runs (9 atoms): 5 s (4×4×4 k-mesh) and 9 s (81 k-points, spin-polarised) on 4 vCPUs (Intel Xeon).", "Our DFT code, r²SCAN relaxation (9 atoms, 81 k-points, 8 steps): 12 s on 4 vCPUs (Intel Xeon).", "Our DFT code, r²SCAN relaxation (9 atoms, 448 k-points, 2 steps): 7 s on 16 vCPUs (AMD EPYC).", "Our DFT code, r²SCAN single point with band energies, 3 runs (9 atoms, 81 k-points): from 7 s (bands at 19 k-points) to 26 s (bands at 97 k-points) on 4 vCPUs, summing to 44 s.", "Our DFT code, r²SCAN+SOC single point with band energies (9 atoms, 4×4×4 k-mesh, bands at 12 k-points): 20 s on 4 vCPUs (Intel Xeon).", "Our DFT code, r²SCAN+SOC single point with band energies (9 atoms, 4×4×4 k-mesh, with a search for the band edges over many further k-points): 9 s on 16 vCPUs (AMD EPYC).", "Together these used 11 vCPU-minutes."]}}